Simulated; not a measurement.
{"formula": "Sc4HfAg3", "space_group": "P4/mmm", "property": "relaxed structure and formation energy", "method": {"name": "r²SCAN", "program": "dft", "known_error": "On alloys and other crystals with few anions or none in our tests, it missed measured formation enthalpies by 0.05 eV per atom and volumes by 1.5% on average. Its competing phases and elements may have used any of our builds. Put on one zero, their energies agreed within 0.13 meV per atom in nine of ten, but about one magnetic run in fifty ended in another state."}, "notes": ["A learned potential took the relaxation's first steps, and DFT finished it. No distortion of lower symmetry was looked for, except any that an order of spins or orbitals brings, so the crystal may be unstable against one.", "The values with spin–orbit coupling rest on a further run, with no atom moved. All the others leave it out.", "The hull is built from a list of measured and predicted phases of these elements, in the same method. Most of those were relaxed by a learned potential and then loosely by DFT, which in a few left the potential's cell as it was.", "In our tests the cohesive energies of 22 transition metals missed by 0.4 eV per atom on average, and a compound carries its elements' errors in proportion.", "The states at the Fermi level are averaged over about 0.1 eV.", "A label such as Sc1 counts that element's sites, in the structure's order.", "The formation energy is relative to hcp Sc (ferromagnetic in r²SCAN, unlike the real metal; the moments lower that metal by about 40 meV per Sc atom), hcp Hf and fcc Ag.", "Our list of phases has no other structure of this formula, so none was compared."], "values": {"formation_energy_eV_per_atom": -0.17, "energy_above_hull_meV_per_atom": 36, "cohesive_energy_eV_per_atom": 4.06, "band_gap_eV": 0.0, "states_at_fermi_level_per_eV_per_atom": 0.89, "unenhanced_sommerfeld_coefficient_mJ_per_K2_per_mol_of_atoms": 2.11, "density_g_per_cm3": 6.82, "volume_Å3_per_atom": 20.75, "magnetic_order": "none", "formation_energy_with_spin_orbit_eV_per_atom": -0.174, "band_gap_with_spin_orbit_eV": 0.0, "states_at_fermi_level_with_spin_orbit_per_eV_per_atom": 0.86, "dimensions_of_bonding": 3, "is_polar": false, "nearest_neighbours_Å": {"Sc–Ag": 2.95, "Sc–Hf": 3.18}, "neighbours": {"Sc1": "4 Ag at 2.98 Å, 4 Hf at 3.18 Å and 5 Sc (4 at 3.30 and 1 at 3.67 Å)", "Sc2": "8 Ag at 2.95 Å and 6 Sc (4 at 3.30, 1 at 3.61 and 1 at 3.67 Å)", "Hf": "8 Sc at 3.18 Å and 4 Hf at 3.30 Å [cuboctahedron]", "Ag1": "8 Sc at 2.95 Å and 4 Ag at 3.30 Å", "Ag2": "8 Sc (4 at 2.95 and 4 at 2.98 Å) and 4 Ag at 3.30 Å"}, "lowest_mixture_of_other_formulas": [{"formula": "ScAg", "space_group": "Pm-3m", "share_of_atoms": 0.517, "formation_energy_eV_per_atom": -0.266, "structure_is_from": "the Materials Project"}, {"formula": "Sc2Ag", "space_group": "Fd-3m", "share_of_atoms": 0.35, "formation_energy_eV_per_atom": -0.195, "structure_is_from": "Alexandria"}, {"formula": "ScHf15", "space_group": "P-6m2", "share_of_atoms": 0.133, "formation_energy_eV_per_atom": -0.004, "structure_is_by_analogy": true}], "energy_above_that_mixture_meV_per_atom": 36}, "structure": {"cell": {"a": 3.295, "c": 15.287}, "sites": [["Sc", "2g", 0, 0, 0.1416], ["Sc", "2g", 0, 0, 0.3819], ["Hf", "1c", 0.5, 0.5, 0], ["Ag", "1d", 0.5, 0.5, 0.5], ["Ag", "2h", 0.5, 0.5, 0.2635]], "relaxed_in": "r²SCAN", "before_relaxation": {"source": "a calculated one from the Alexandria database", "space_group": "P4/mmm", "cell": {"a": 3.318, "c": 15.241}, "sites": [["Sc", "2g", 0, 0, 0.1393], ["Sc", "2g", 0, 0, 0.3821], ["Hf", "1c", 0.5, 0.5, 0], ["Ag", "1d", 0.5, 0.5, 0.5], ["Ag", "2h", 0.5, 0.5, 0.2625]]}}, "notes_on_the_results": {"notes": ["No lower state came from starting with parallel or opposed spins. The first, coarse run had moments, which died in the relaxation."]}, "run_times": {"relaxation_and_ground_state": ["The learned potential PET-MAD, first guess at the structure, which DFT may not use (8 atoms): 11 s on 4 vCPUs (Intel Xeon).", "r²SCAN single point, 10 runs: from 6 s (8 atoms, 256 k-points, light settings) to 32 s (8 atoms, 256 k-points, spin-polarised, light settings) on 4 vCPUs (AMD EPYC), summing to 2.5 min.", "r²SCAN single point (16 atoms, 128 k-points, spin-polarised, light settings): 27 s on 16 vCPUs (AMD EPYC).", "r²SCAN relaxation, 2 runs (8 atoms, 256 k-points, spin-polarised, 6 steps): 18 to 19 s each on 16 vCPUs (AMD EPYC).", "r²SCAN single point with band energies (8 atoms, 288 k-points, bands at 141 k-points): 23 s on 4 vCPUs (AMD EPYC).", "r²SCAN single point with density of states (8 atoms, 162 k-points, 1,296-point k-mesh for the density of states): 24 s on 4 vCPUs (AMD EPYC).", "r²SCAN+SOC single point with density of states (8 atoms, 162 k-points, 1,296-point k-mesh for the density of states): 29 s on 16 vCPUs (AMD EPYC).", "Together these used 39 vCPU-minutes."]}}